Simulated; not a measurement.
{"formula": "FrBaSbS4", "space_group": "P2_1/m", "property": "relaxed structure and formation energy", "method": {"name": "r²SCAN+rVV10", "program": "dft", "known_error": "On compounds with a large volume per atom in our tests, it missed measured formation enthalpies by 0.06 eV per atom and volumes by 1.7% on average."}, "notes": ["The values with spin–orbit coupling rest on a further run, with no atom moved. All the others leave it out.", "The hull is built from a list of measured and predicted phases of these elements, in the same method. Most of those were relaxed by a learned potential and then loosely by DFT, which in a few left the potential's cell as it was.", "A label such as S1 counts that element's sites, in the structure's order.", "Our list of phases has no other structure of this formula, so none was compared.", "Nearly all the compounds of Fr from which the hull is built are copies of like elements' compounds, so a missing competing phase is likelier than usual.", "Francium has no stable isotope, so this crystal is radioactive.", "The gap in r²SCAN+rVV10 is typically 20 to 30% too narrow, by our tests."], "values": {"formation_energy_eV_per_atom": -1.255, "energy_above_hull_meV_per_atom": 0, "band_gap_eV": 2.41, "gap_is_direct": true, "least_direct_gap_eV": 2.41, "density_g_per_cm3": 4.34, "volume_Å3_per_atom": 33.37, "magnetic_order": "none", "formation_energy_with_spin_orbit_eV_per_atom": -1.253, "band_gap_with_spin_orbit_eV": 2.4, "least_direct_gap_with_spin_orbit_eV": 2.4, "dimensions_of_bonding": 3, "is_polar": false, "nearest_neighbours_Å": {"Sb–S": 2.32, "Ba–S": 3.19, "Fr–S": 3.63}, "neighbours": {"Fr": "8 S at 3.63 to 3.76 Å", "Ba": "8 S (6 at 3.19 to 3.30 and 2 at 3.70 Å) [1 more S at 4.13 Å]", "Sb": "4 S (1 at 2.32, 2 at 2.33 and 1 at 2.35 Å) [SbS₄ tetrahedron, angles 105 to 113°]", "S1": "1 Sb at 2.35 Å, 3 Ba (1 at 3.22 and 2 at 3.70 Å) and 1 Fr at 3.63 Å", "S2": "1 Sb at 2.32 Å, 1 Ba at 3.19 Å and 3 Fr (1 at 3.63 and 2 at 3.69 Å)", "S3": "1 Sb at 2.33 Å, 2 Ba at 3.22 and 3.30 Å and 2 Fr at 3.73 and 3.76 Å"}, "shortest_distances_of_other_pairs_Å": {"Ba–Sb": 3.75}, "lowest_mixture_of_other_formulas": [{"formula": "Ba3Sb2S7", "space_group": "C2/c", "share_of_atoms": 0.381, "formation_energy_eV_per_atom": -1.464, "structure_is_from": "the Materials Project"}, {"formula": "Fr3SbS4", "space_group": "Pnma", "share_of_atoms": 0.381, "formation_energy_eV_per_atom": -1.081, "structure_is_by_analogy": true}, {"formula": "BaS3", "space_group": "P-42_1m", "share_of_atoms": 0.127, "formation_energy_eV_per_atom": -1.321, "structure_is_from": "the Materials Project"}, {"formula": "BaSb2S4", "space_group": "P2_1/c", "share_of_atoms": 0.111, "formation_energy_eV_per_atom": -1.015, "structure_is_from": "the Materials Project"}], "energy_above_that_mixture_meV_per_atom": -4}, "structure": {"cell": {"a": 7.105, "b": 7.119, "c": 9.741, "beta": 108.53}, "sites": [["Fr", "2e", 0.2066, 0.25, 0.4274], ["Ba", "2e", 0.2685, 0.25, 0.9544], ["Sb", "2e", 0.6961, 0.25, 0.8077], ["S", "2e", 0.879, 0.25, 0.0554], ["S", "2e", 0.9012, 0.25, 0.6634], ["S", "4f", 0.5152, 0.0097, 0.2333]], "relaxed_in": "r²SCAN+rVV10", "before_relaxation": {"source": "a guess, made by putting other elements into another crystal's structure, with its cell estimated from like compounds, by learned potentials and a fit to DFT's volumes", "space_group": "P2_1/m", "cell": {"a": 7.406, "b": 7.131, "c": 9.7, "beta": 106.48}, "sites": [["Fr", "2e", 0.2317, 0.25, 0.4393], ["Ba", "2e", 0.2597, 0.25, 0.9465], ["Sb", "2e", 0.7078, 0.25, 0.8139], ["S", "2e", 0.8861, 0.25, 0.0588], ["S", "2e", 0.9021, 0.25, 0.6596], ["S", "4f", 0.4976, 0.0096, 0.2254]]}}, "notes_on_the_results": {"notes": ["DFT reaches this structure both by itself and after a learned potential has taken the relaxation's first steps. No distortion of lower symmetry was looked for, except any that an order of spins or orbitals brings, so the crystal may be unstable against one.", "Through its 8 S, Ba shares edges with 4 Ba and 4 Sb, and corners with 2 Ba. Through its 4 S, Sb shares edges with 4 Ba. That count leaves out Fr.", "The formation energy is relative to bcc Fr (a calculated form, as the solid has never been made), bcc Ba, rhombohedral Sb and orthorhombic S₈.", "The relaxed crystal is itself among the listed phases, one built by analogy with a form of CsBaSbS₄.", "No moments survive from a start with parallel spins.", "The band gap is direct, at Γ."]}, "run_times": {"relaxation_and_ground_state": ["The learned potential PET-MAD, first guess at the structure, which DFT may not use (14 atoms): 16 s on 4 vCPUs (AMD EPYC).", "r²SCAN+rVV10 single point, 3 runs (14 atoms): from 39 s (18 k-points) to 1.9 min (24 k-points, spin-polarised) on 4 vCPUs (Intel Xeon), summing to 4.4 min.", "r²SCAN+rVV10 single point (14 atoms, 90 k-points): 11 s on 16 vCPUs (AMD EPYC).", "r²SCAN+rVV10 relaxation, 3 runs (14 atoms): from 43 s (18 k-points, 6 steps) to 2.0 min (24 k-points, 16 steps) on 16 vCPUs, summing to 3.7 min.", "r²SCAN+rVV10 single point with band energies, 2 runs (14 atoms, 24 k-points): 8 s (bands at 17 k-points) and 19 s (bands at 75 k-points) on 16 vCPUs (AMD EPYC).", "r²SCAN+rVV10+SOC single point with band energies (14 atoms, 18 k-points, bands at 12 k-points): 53 s on 16 vCPUs (AMD EPYC).", "Together these used 1.7 vCPU-hours."]}}